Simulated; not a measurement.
{"formula": "VCr2Si6", "space_group": "C222", "property": "Bader charges", "method": {"name": "r²SCAN, with Bader's analysis of the density", "program": "our DFT code", "known_error": "In our tests on over 100 crystals, our DFT code's and VASP's mean charges of an element differed by 0.01 e in the median, and by about 0.3 e at most, in perchlorates, where our DFT code's match a calculation with all the electrons."}, "notes": ["A Bader charge is not an oxidation state: in a salt it's usually smaller, and in an alloy it also counts how the atoms share the space.", "Our own script averages the atoms' charges, and gives any maximum of the density on a bond between two like atoms of a non-metal or metalloid to those atoms.", "Electrons between the atoms, as in an electride, count as an atom's unless the density has a maximum there.", "The remaining notes are on the crystal's structure and ground state.", "r²SCAN puts the magnetic metals Cr, Fe and Co too low in energy beside many of their compounds, so one that has been made can seem unstable, most of all where that element is among its competing phases."], "caution": "The crystal's structure or ground state is in some doubt; see the notes after the results.", "values": {"mean_charges_e": {"V": 0.84, "Cr": 0.47, "Si": -0.3}, "mean_basin_volumes_Å3": {"V": 9.3, "Cr": 10.1, "Si": 13.0}}, "structure": {"cell": {"a": 4.445, "b": 7.657, "c": 6.301}, "sites": [["V", "2a", 0, 0, 0], ["Cr", "4k", 0.25, 0.25, 0.6635], ["Si", "4g", 0, 0.3349, 0], ["Si", "8l", 0.2461, 0.4175, 0.334]], "relaxed_in": "r²SCAN", "starting_structure": "a calculated one from the Materials Project"}, "ground_state": {"method": "r²SCAN", "program": "our DFT code", "energy_above_hull_meV_per_atom": 25, "magnetic_order": "ferromagnetic", "kind_of_order_is_decided_in_this_method": false}, "notes_on_the_results": {"notes": ["The remaining notes are on the crystal's structure and ground state.", "The magnetic order is undecided, since the lowest states are too close to rank with confidence. DFT often gives a metal weak moments that the real one lacks, so this one's may not be real."]}, "run_times": {"this_property": ["Our DFT code, r²SCAN single point with Bader charges (9 atoms, 1,008 k-points, spin-polarised): 49 s on 16 vCPUs (AMD EPYC)."]}}